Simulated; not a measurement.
{"formula": "Ba2Ca2As2O", "space_group": "I4/mmm", "property": "band gap", "method": {"name": "HSE06, without phonons or spin–orbit coupling, but for the values that name the coupling", "program": "dft", "known_error": "In our tests on 150 semiconductors to which it gave 1 to 4 eV, HSE06 missed the measured gap by 0.3 eV on average, and was up to about 1 eV too narrow in ionic ones."}, "notes": ["The change that spin–orbit coupling makes to the gap is from HSE06 made self-consistent with it.", "In our tests on 16 gaps under 4 eV, HSE06 with the coupling was 0.2 eV narrower than measured on average, and it can be 1 eV narrower in an ionic crystal.", "Coordinates of k are in the reciprocal axes of the conventional cell."], "structure": {"cell": {"a": 4.692, "c": 16.899}, "sites": [["Ba", "4e", 0, 0, 0.1691], ["Ca", "4c", 0, 0.5, 0], ["As", "4e", 0, 0, 0.375], ["O", "2a", 0, 0, 0]], "relaxed_in": "r²SCAN+rVV10", "starting_structure": "a calculated one, made by putting other elements into a structure from the Materials Project or the Crystallography Open Database and relaxing it with the learned potential PET-OMat"}, "values": {"band_gap_eV": 1.08, "gap_type": "direct", "valence_top_at": "zone-boundary point k = (0, 0, 1)", "conduction_bottom_at": "zone-boundary point k = (0, 0, 1)", "least_direct_gap_eV": 1.08, "band_gap_with_spin_orbit_eV": 0.96, "least_direct_gap_with_spin_orbit_eV": 0.96}, "ground_state": {"method": "r²SCAN+rVV10", "program": "dft", "energy_above_hull_meV_per_atom": 0, "band_gap_eV": 0.76, "magnetic_order": "none"}, "run_times": {"this_property": ["HSE06 single point (7 atoms, 72 k-points): 11 s on 16 vCPUs (Intel Xeon).", "r²SCAN+SOC single point with band energies (7 atoms, 64 k-points, with a search for the band edges over many further k-points): 11 s on 16 vCPUs (AMD EPYC).", "HSE06+SOC single point (7 atoms, 72 k-points): 60 s on 16 vCPUs (AMD EPYC).", "r²SCAN single point, 2 runs (7 atoms): 7 s (75 k-points) and 15 s (243 k-points) on 4 vCPUs (AMD EPYC).", "r²SCAN single point with band energies, 2 runs (7 atoms, 147 k-points): 10 s (bands at 3 k-points) and 18 s (bands at 66 k-points) on 4 vCPUs (AMD EPYC).", "Together these used 25 vCPU-minutes."]}}